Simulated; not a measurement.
{"formula": "(H3O)Fe(H5O2)F5·2H2O", "space_group": "Pc", "property": "effective masses", "method": {"name": "r²SCAN+U+rVV10 without spin–orbit coupling or phonons, as the bare bands' conductivity masses, averaged over each edge's carriers at 300 K", "program": "The DFT code and BoltzTraP2 26.3.1"}, "notes": ["A carrier's mass is the harmonic mean over directions.", "The distance to the next band is the least at one k-point, among the states within 0.1 eV of the edge.", "The moments are held in their order, which a real crystal may have lost at 300 K. Another order, even of nearly the same energy, can halve or double a heavy mass.", "Values are capped at 50 mₑ. A heavier mass is only rough, and the interpolation's noise can make it far too light.", "These masses can depend strongly on the U, and with the same U two codes differed by a quarter in one of our tests. Real carriers in such a crystal may hop as small polarons, which are left out.", "The remaining notes are on the crystal's structure and ground state.", "In our tests on oxides, the gap in r²SCAN with a U missed measured ones by 0.5 eV on average, and was about as often too wide as too narrow.", "r²SCAN+U+rVV10 can choose the wrong magnetic order, or give one to a crystal that really has none."], "caution": "Some of these results are doubtful; see the notes after them.", "values": {"electron_mass_mₑ": "over 50", "electron_masses_by_direction_mₑ": {"along b": "over 50", "along c": "over 50", "normal to the bc plane": "over 50"}, "electron_density_of_states_mass_mₑ": 34, "effective_density_of_conduction_states_at_300_K_per_cm3": 4.9e+21, "distance_to_the_next_conduction_band_of_its_spin_eV": 0.0, "hole_mass_mₑ": 25, "hole_masses_by_direction_mₑ": {"at 13° from c": 14, "at 13° from the normal to the bc plane": 25, "along b": "over 50"}, "hole_density_of_states_mass_mₑ": 11, "effective_density_of_valence_states_at_300_K_per_cm3": 9.4e+20, "distance_to_the_next_valence_band_of_its_spin_eV": 0.0}, "structure": {"cell": {"a": 7.83, "b": 3.887, "c": 13.492, "beta": 108.09}, "sites": [["Fe", "2a", -0.001, 0.0083, -0.0007], ["O", "2a", 0.1473, 0.3892, 0.7829], ["O", "2a", 0.4646, 0.3211, 0.1681], ["O", "2a", 0.4979, 0.3604, 0.5058], ["O", "2a", 0.5261, 0.3165, 0.8249], ["O", "2a", 0.8448, 0.3999, 0.2152], ["H", "2a", 0.1684, 0.2315, 0.7302], ["H", "2a", 0.1676, 0.2521, 0.8478], ["H", "2a", 0.3439, 0.2098, 0.153], ["H", "2a", 0.3937, 0.2063, 0.481], ["H", "2a", 0.4758, 0.4514, 0.1051], ["H", "2a", 0.4925, 0.4792, 0.2371], ["H", "2a", 0.5166, 0.4318, 0.8877], ["H", "2a", 0.6056, 0.2143, 0.5255], ["H", "2a", 0.6459, 0.2107, 0.8427], ["H", "2a", 0.8284, 0.2588, 0.1517], ["H", "2a", 0.8293, 0.2405, 0.269], ["H", "2a", 0.9983, 0.4899, 0.7496], ["F", "2a", 0.0021, 0.4889, 0.5014], ["F", "2a", 0.1698, 0.0164, 0.1387], ["F", "2a", 0.2029, 0.0231, 0.9473], ["F", "2a", 0.799, 0.0167, 0.0534], ["F", "2a", 0.8362, 0.0145, 0.8605]], "relaxed_in": "r²SCAN+U+rVV10 (U = 2.5 eV on Fe)", "starting_structure": "a guess, made by putting other elements into another crystal's structure, and relaxing or resizing it with learned potentials"}, "ground_state": {"method": "r²SCAN+U+rVV10", "program": "dft", "energy_above_hull_meV_per_atom": 0, "magnetic_order": "antiferromagnetic"}, "notes_on_the_results": {"notes": ["Electrons: 140 mₑ along b, 1100 along c and 13000 normal to the bc plane, with a harmonic mean of 370. Their density-of-states mass, with all bands and valleys, is 33.6 mₑ. At the edge's own wavevector, the next band of its spin lies 0.01 eV higher. Among the states within 0.1 eV of the edge, that vertical distance falls to zero.", "Holes: 14.4 mₑ at 13° from c, 25.0 at 13° from the normal to the bc plane and 87 along b, with a harmonic mean of 24.7. Their density-of-states mass, with all bands and valleys, is 11.2 mₑ. At the edge's own wavevector, the next band of its spin lies 0.07 eV lower. Among the states within 0.1 eV of the edge, that vertical distance falls to zero.", "The magnetic cell is twice as large as the crystal's primitive cell. That folds the bands, so the next band can be the same one, brought from another wavevector.", "The interpolation failed our checks on a uniform k-mesh of 72 points, so these masses are from one of 192, with any finer points near the band edges."], "on_the_method": {"known_error": "We have no test on magnets or on bands as narrow as its electrons' and holes', whose masses depend strongly on the functional and the U, and whose real carriers often hop as small polarons."}}, "run_times": {"this_property": ["r²SCAN+U+rVV10 single point with band energies, 14 runs (92 atoms, 64 k-points, spin-polarised): from 41 s (bands at 23 k-points) to 8.6 min (bands at 160 k-points) on 16 vCPUs, summing to 58 min.", "BoltzTraP2, band interpolation and Boltzmann transport, 2 runs (92 atoms, 28 bands): 5 s (28 irreducible k-points) and 11 s (275 irreducible k-points) on 4 vCPUs (AMD EPYC).", "Together these used 16 vCPU-hours."]}}